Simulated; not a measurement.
{"formula": "Mg2TeSe", "space_group": "Cm", "property": "doping limits", "method": {"name": "r²SCAN+rVV10 supercells of the charged native defects, at one k-point, corrected for their size, and set against HSE06's band edges", "program": "VASP 6.6.1, with our DFT code for the band edges and the permittivity, and pydefect 0.10.1 for the correction", "known_error": "Where two crystals' limits differed by 0.75 eV or more, the one with the lower value had reached the higher measured carrier density in 26 of 26 p-type pairs, mostly against three oxides, and 36 of 47 n-type ones, and in wide gaps the limits can be too hopeful by 0.7 eV or more."}, "notes": ["A limit is the Fermi level at which the first of these native defects costs nothing, and says nothing of whether a dopant dissolves or is shallow.", "The remaining notes are on the crystal's structure and ground state.", "The gap in r²SCAN+rVV10 is typically 20 to 30% too narrow, by our tests.", "With spin–orbit coupling a gap in r²SCAN+rVV10 is usually too narrow, so it needn't be nearer the real one than the gap without."], "caution": "Some of these results are doubtful; see the notes after them.", "structure": {"cell": {"a": 14.476, "b": 4.377, "c": 7.567, "beta": 100.3}, "sites": [["Mg", "2a", 0, 0, 0], ["Mg", "2a", 0.2345, 0, 0.7426], ["Mg", "2a", 0.4795, 0, 0.4596], ["Mg", "2a", 0.7451, 0, 0.2121], ["Te", "2a", 0.4294, 0, 0.7971], ["Te", "2a", 0.6741, 0, 0.5307], ["Se", "2a", 0.1814, 0, 0.0488], ["Se", "2a", 0.9257, 0, 0.2862]], "relaxed_in": "r²SCAN+rVV10", "starting_structure": "a calculated one from the Alexandria database"}, "values": {"host_band_gap_eV": 3.01, "p_type_limit_above_valence_band_eV": 0.15, "n_type_limit_below_conduction_band_eV": -0.43, "growth_for_these_limits": "the best for each doping"}, "ground_state": {"method": "r²SCAN+rVV10", "program": "our DFT code", "energy_above_hull_meV_per_atom": 26, "magnetic_order": "none"}, "notes_on_the_results": {"notes": ["The limits are from vacancies of Mg, Te and Se; interstitial Mg, Te and Se; the antisites Se on Mg, Te on Mg, Mg on Se and Mg on Te. Of the sites of Mg, only three were calculated. Net charges are in brackets, with any spin. With its electrons paired, each is taken at its usual charges, or, if it has none, at growing charges of both signs, up to one that is too great for it, and beyond 4 only as far as its ions' full charges lead. Unpaired electrons are tried where one of those states has a level for them. A listed state needn't be the defect's stable one anywhere in the gap, and at a high charge may include carriers that the host traps beside it. The supercell has 48 atoms, and its images lie 11.5 Å apart. There, at one mean-value k-point, away from Γ, VASP relaxed 103 defect structures with PBEsol, and then, with r²SCAN+rVV10, each defect's best at each charge that it held. A relaxation stops, often at its first step in the second functional, once it is predicted to gain under 4 meV more in the first or 8 meV in the second, and that gain is counted. One that runs out of steps may have up to 50 meV left. The size correction (after Kumagai and Oba) uses a static permittivity of 7.0 to 7.1 by axis.", "Aligned by the mean electrostatic potential, HSE06's valence-band top lies 0.29 eV below r²SCAN+rVV10's, and its conduction-band bottom level with r²SCAN+rVV10's, whose gap is 2.72 eV with the supercell's settings. These values leave out spin–orbit coupling, which narrows the ground state's gap by 0.10 eV. The chemical potentials are bounded by the crystal's competing phases, calculated in our DFT code with r²SCAN+rVV10 at 0 K. Any lower form of its own formula is ignored. These energies put the crystal 26 meV per atom above its competing phases of other formulas, which is within the functional's error, so it is taken as level with them, which narrows the chemical potentials' range or fixes them.", "p-type limit: 0.15 eV, counted from the valence-band top into the gap. With the Fermi level there, interstitial Mg (2+) costs nothing. This is with chemical potentials, counted from the elements at 0 K, of −1.97 eV for Mg, −0.09 eV for Te and −0.98 eV for Se, in equilibrium with solid MgSe from the Materials Project, solid MgTe from the Materials Project and solid MgTe₂ from the Materials Project.", "In that growth, with the Fermi level at the valence-band top, the formation energies, in the order in which the donors would pin it, are −0.29 eV for interstitial Mg (2+), 0.59 eV for Te on Mg (2+), 0.75 eV for the Se vacancy (2+), 0.93 eV for the Te vacancy (2+), 1.86 eV for Mg on Se (4+), 1.90 eV for Te on Mg (4+), 1.55 eV for Te on Mg (3+, spin 1/2), 2.91 eV for Mg on Te (4+), 2.39 eV for Mg on Se (3+, spin 1/2), 0.93 eV for Te on Mg (+, spin 1/2), 2.79 eV for Mg on Te (3+, spin 1/2), 1.90 eV for Se on Mg (2+), 2.71 eV for Mg on Se (2+), 2.76 eV for Mg on Te (2+), 2.05 eV for Se on Mg (+, spin 1/2), 2.06 eV for interstitial Mg (+, spin 1/2), 2.46 eV for the Te vacancy (+, spin 1/2), 4.57 eV for Mg on Se (+, spin 1/2) and 4.79 eV for Mg on Te (+, spin 1/2). Where a defect costs more at a greater charge, by these energies it never takes that charge with the Fermi level in the gap. For a lower form of Mg on Te (4+) and a lower form of Mg on Te (3+, spin 1/2) there is only a rough estimate from PBEsol, by which each would pin the Fermi level later. Interstitial Mg (2+) has 2 Se at 2.85 to 2.97 Å, 4 Te at 2.99 to 3.01 Å and 4 Mg at 3.04 to 3.08 Å.", "n-type limit: −0.43 eV, counted from the conduction-band bottom into the gap, and so inside the band. Only with the Fermi level there would the Mg vacancy (2−) cost nothing. In a gap this wide, the error in that edge leaves it open whether n-type doping is hindered. This is with chemical potentials, counted from the elements at 0 K, of 0.00 eV for Mg, −2.06 eV for Te and −2.95 eV for Se, in equilibrium with elemental Mg, solid MgSe from the Materials Project and solid MgTe from the Materials Project.", "In that growth, with the Fermi level at the conduction-band bottom, the formation energies, in the order in which the acceptors would pin it, are 0.86 eV for the Mg vacancy (2−), 1.79 eV for the Se vacancy (2−), 2.47 eV for the Te vacancy (2−), 2.68 eV for interstitial Se (2−), 1.35 eV for the Se vacancy (−, spin 1/2), 4.16 eV for Mg on Se (3−, spin 1/2), 5.62 eV for Mg on Se (4−), 6.12 eV for Mg on Te (4−), 4.64 eV for Mg on Te (3−, spin 1/2), 3.20 eV for Mg on Se (2−), 3.71 eV for Mg on Te (2−), 1.94 eV for the Te vacancy (−, spin 1/2), 4.01 eV for interstitial Te (2−), 4.53 eV for Se on Mg (2−), 2.48 eV for the Mg vacancy (−, spin 1/2), 2.79 eV for Mg on Se (−, spin 1/2), 3.25 eV for Mg on Te (−, spin 1/2), 3.37 eV for interstitial Se (−, spin 1/2), 3.78 eV for interstitial Te (−, spin 1/2) and 5.61 eV for Se on Mg (−, spin 1/2). Where a defect costs more at a greater charge, by these energies it never takes that charge with the Fermi level in the gap. For Se on Mg (4−) there is only a rough estimate from PBEsol, by which it would pin the Fermi level later. Around the Mg vacancy (2−), its nearest Se (at first 2.57 Å away) moves about 0.05 Å inwards, and its 3 nearest Te (at first 2.77 Å away) move about 0.2 Å inwards.", "HSE06 often falls short in a gap this wide. DD-RSH-CAM, a hybrid whose exact exchange follows the crystal's screening in r²SCAN, puts the band edges 3.7 eV apart, by our DFT code and without spin–orbit coupling. With its edges in place of HSE06's, the same defects would give a p-type limit of 0.53 eV and an n-type limit of −0.08 eV. In our tests on four oxides and nitrides, published n-type limits lay within about 0.2 eV of DD-RSH-CAM's, and three p-type ones between the two hybrids'.", "Se on Mg (4+) and Se on Mg (3+) are left out, since each doesn't hold that charge here, and takes electrons from the valence band or from distant atoms. Whether a defect holds a charge was tested only in PBEsol or r²SCAN, so a state that is left out might be held with the Fermi level between r²SCAN's band edge and HSE06's. The p-type limit lies beyond r²SCAN's own band edge, so such a state could pin the Fermi level sooner. A hole or an electron in a wide orbital that is made of a band's own states is taken to move with that band's edge from r²SCAN to HSE06. The formation energies above include that change, which is 0.29 eV for Te on Mg (3+, spin 1/2).", "Another form of this crystal is 3 meV per atom lower, so this one may be unstable to a distortion that this supercell can't hold."]}, "run_times": {"this_property": ["Our DFT code, r²SCAN single point, 2 runs (8 atoms): 9 s (48 k-points) and 21 s (160 k-points) on 4 vCPUs (AMD EPYC).", "Our DFT code, r²SCAN single point with band energies, 3 runs (8 atoms, 48 k-points): from 12 s (bands at 16 k-points) to 26 s (bands at 97 k-points) on 4 vCPUs (AMD EPYC), summing to 50 s.", "Our DFT code, HSE06 single point with band energies (8 atoms, 48 k-points, bands at 1 k-point): 46 s on 16 vCPUs (AMD EPYC).", "Our DFT code, r²SCAN single point with band energies (8 atoms, 80 k-points, bands at 4 k-points): 24 s on 4 vCPUs (Intel Xeon).", "Our DFT code, r²SCAN DFPT Γ-point phonons, permittivity and Born charges with their ground state (8 atoms, 72 k-points, further k-points of its own for the field's response): 55 s on 16 vCPUs (Intel Xeon).", "pydefect, finite-size charge corrections, 142 runs: 1 to 3 s each on 4 vCPUs, summing to 4.7 min.", "Our DFT code, r²SCAN DFPT permittivity and Born charges with their ground state (8 atoms, 72 k-points, further k-points of its own for the field's response): 25 s on 16 vCPUs (AMD EPYC).", "Our DFT code, RPA@r²SCAN dielectric matrix at one q-point with its ground state (8 atoms, 3 k-points, 984 empty bands, 150 eV screening cutoff): 13 s on 16 vCPUs (AMD EPYC).", "Our DFT code, DD-RSH-CAM single point (8 atoms, 48 k-points): 38 s on 16 vCPUs (AMD EPYC).", "Our DFT code, DD-RSH-CAM's screened stand-in single point with band energies (8 atoms, 48 k-points, bands at 1 k-point): 51 s on 16 vCPUs (AMD EPYC).", "Its runs, timed or not, include those on the perfect crystal, and any on an element, but not those behind its hull of competing phases."]}}